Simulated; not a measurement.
{"formula": "CsCaRhF6", "space_group": "Imma", "property": "effective masses", "method": {"name": "r²SCAN without spin–orbit coupling or phonons, as the bare bands' conductivity masses, averaged over each edge's carriers at 300 K", "program": "The DFT code and BoltzTraP2 26.3.1"}, "notes": ["A carrier's mass is the harmonic mean over directions.", "The distance to the next band is the least at one k-point, among the states within 0.1 eV of the edge.", "Values are capped at 50 mₑ. A heavier mass is only rough, and the interpolation's noise can make it far too light.", "Coordinates of k are in the reciprocal axes of the conventional cell.", "The remaining notes are on the crystal's structure and ground state.", "In our tests on compounds of Rh, Ir, Pd, Pt or Au with oxygen or a halogen, the gap in r²SCAN was typically 30 to 50% narrower than HSE06's, which may itself be too wide."], "caution": "Some of these results are doubtful; see the notes after them.", "structure": {"cell": {"a": 7.553, "b": 7.903, "c": 10.881}, "sites": [["Cs", "4e", 0, 0.25, 0.6197], ["Ca", "4a", 0, 0, 0], ["Rh", "4c", 0.25, 0.25, 0.25], ["F", "4e", 0, 0.25, 0.3073], ["F", "4e", 0, 0.25, 0.9083], ["F", "16j", 0.2228, 0.0703, 0.1257]], "relaxed_in": "r²SCAN", "starting_structure": "a calculated one from the Alexandria database"}, "values": {"electron_mass_mₑ": 1.9, "electron_masses_by_direction_mₑ": {"along a": 0.67, "along c": 16, "along b": 29}, "electron_density_of_states_mass_mₑ": 4.4, "effective_density_of_conduction_states_at_300_K_per_cm3": 2.3e+20, "conduction_bottom_at": "Γ", "distance_to_the_next_conduction_band_eV": 1.05, "hole_mass_mₑ": 4.7, "hole_masses_by_direction_mₑ": {"along a": 1.6, "along c": "over 50", "along b": "over 50"}, "hole_density_of_states_mass_mₑ": 7.7, "effective_density_of_valence_states_at_300_K_per_cm3": 5.4e+20, "valence_top_at": "zone-boundary point k = (0, 0, 1)", "distance_to_the_next_valence_band_eV": 0.06}, "ground_state": {"method": "r²SCAN", "program": "dft", "energy_above_hull_meV_per_atom": 19, "magnetic_order": "none"}, "notes_on_the_results": {"notes": ["Holes, whose edge lies at the zone-boundary point k = (0, 0, 1): 1.65 mₑ along a, 53 along c and 61 along b, with a harmonic mean of 4.69. Their density-of-states mass, with all bands and valleys, is 7.70 mₑ. At the edge's own wavevector, the next band lies 0.15 eV lower. Among the states within 0.1 eV of the edge, that vertical distance falls to about 0.06 eV.", "The gap of these bands, 1.53 eV, is well under HSE06's with spin–orbit coupling, 3.32, but HSE06 can overstate the gaps of such compounds, so either may be the nearer."], "on_the_method": {"known_error": "We have no test on bands as narrow as its holes', whose masses depend strongly on the functional, and whose real carriers often hop as small polarons."}}, "run_times": {"this_property": ["r²SCAN single point with band energies, 5 runs (18 atoms, 3×3×3 k-mesh): from 12 s (bands at 38 k-points) to 33 s (bands at 320 k-points) on 16 vCPUs (Intel Xeon), summing to 1.9 min.", "BoltzTraP2, band interpolation and Boltzmann transport (18 atoms, 7 bands, 497 irreducible k-points): 8 s on 4 vCPUs (Intel Xeon).", "Together these used 30 vCPU-minutes."]}}